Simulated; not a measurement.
{"subject": "β-Ga₂O₃ with V on 8.33% of the Ga sites (3.2×10²¹ cm⁻³)", "series": ["Dopants on 8.33% of the Ga sites of β-Ga₂O₃ (3.2×10²¹ cm⁻³)", "V on Ga in β-Ga₂O₃"], "host": {"name": "β-Ga₂O₃", "space_group": "C2/m", "conventional_vectors_ang": {"a": [12.256, 0.0, 0.005], "b": [0.0, 3.04, 0.0], "c": [-1.389, 0.0, 5.641]}, "about": "Its lattice was relaxed beforehand in our DFT code, with r²SCAN.", "conduction_edge_at": "Γ", "valence_edge_at": "a point 0.70 Å⁻¹ from Γ"}, "cell": {"about": "One neutral dopant in a periodic cell with the undoped lattice, so the dopants form an ordered array, all of them substitutional, with no pairs, clusters or compensating defects. It doesn't show whether so much can be dissolved, or how much of it would be active in a real sample. In particular, one neutral dopant can't form a negative DX centre by taking another's electron.", "formula": "Ga11O18V", "nearest_dopants_apart_ang": 5.8, "vectors_ang": [[-1.389, 0.0, 5.641], [6.128, 4.56, 0.002], [-6.128, 4.56, -0.002]]}, "structure": {"method": "r²SCAN in VASP 6.6.1 (our patched build), on a k-mesh of 4×4×4, shifted off Γ, with our own optimiser. PBEsol first relaxed 12 starts with no symmetry in a cell of 60 atoms: the dopant on each of the 2 distinct sites, and on the best one or two, with its neighbours moved out or in, with a bond broken in either of two ways, and shaken. r²SCAN then relaxed the lowest few there, each with the symmetry that it nearly had, and the best once more with no symmetry and a bond stretched. That search was repeated in a cell of 30 atoms, where free electrons cost more, and its best form, if new, was tried too. The lowest, and up to five others that might be lower at this concentration, were then relaxed in this cell. A form with less symmetry is taken only if it's lower by about 0.03 eV. In r²SCAN, a dopant whose valence differs from the replaced atom's began with a moment, and unless one is given lost it, or was lower without it. A hybrid's own relaxation, which wasn't run, might trap a carrier that this leaves free.", "known_error": "The search can miss a lower form for a dopant with two or more spare electrons. ", "site": "Ga 4i, beside 6 O", "point_group": "m", "keeps_the_site's_symmetry": true, "dopant's_move_ang": 0.02, "bonds_ang": ["O 1.940", "O 1.983", "O 1.983", "O 2.035", "O 2.090", "O 2.090"], "moment_bohr_magnetons": 2.0, "the_replaced_atom's_bonds_ang": ["O 1.938", "O 1.945", "O 1.945", "O 2.012", "O 2.073", "O 2.073"], "atoms_near_the_dopant_ang": ["V 0.000 0.000 0.000", "O 1.909 0.000 0.343", "O -0.388 1.543 1.184", "O -0.388 -1.543 1.184", "O -1.911 0.000 -0.700", "O 0.153 -1.556 -1.386", "O 0.153 1.556 -1.386"]}, "lattice_strain": {"method": "r²SCAN in VASP 6.6.1 (our patched build): the doped cell's stress, less the undoped cell's and corrected for the plane waves' cutoff and the forces left on its atoms, over the host's stiffness. This is the strain that would free the cell, to first order, averaged over the dopant's orientations. It includes the free carriers' own effect. The bands below are at the undoped lattice, and the gap's further change is the undoped host's under this strain, in r²SCAN.", "known_error": "Against measured lattices, for 17 dopants in Si, Ge, diamond, GaAs, GaSb and two oxides, the median error in the strain over the dopants' density was 0.25 Å³, or 9%, with every sign right, which passed our check. In those oxides, Nb's in SrTiO₃ was 1% too large, and Sn's in In₂O₃ 37% too small. It has no layered host.", "mean_linear_strain_percent": 0.181, "by_axis_percent": {"along a": 0.095, "along b": 0.287, "normal to a and b": 0.16}, "linear_strain_over_the_dopants'_density_ang3": 0.57, "gap's_further_change_eV": -0.042}, "bands": {"method": "Each method is a self-consistent run in VASP 6.6.1 (our patched build) on the structure above, with a Gaussian smearing of 0.08 eV and no spin–orbit coupling. Our own script unfolds its orbitals by projecting them on the host's Bloch states. A doped cell's band edge is where most of the weight of the host's edge state has gone, so the dopant's own states may lie in the gap beyond it. Where the dopant splits degenerate states, an edge or valley is the mean of those that fold onto one k-point of the cell. Changes are from the same cell with no dopant, and an edge's own shift is against the mean potential at the cores of the host's atoms beyond the dopant's neighbours. A share on an atom is that of the weight within all the atoms' spheres. Carriers count as free where over half of their orbital (or 35%, if that gives a whole number of them) lies on the host's few states nearest the edge, or nearly all on its nearest dozen, and the edge itself holds some. Two filled orbitals that share one such state evenly count as one. The plane waves reach 430 eV, with the PAW files Ga_d_GW, O_GW and V_sv. The array folds host states near the conduction edge onto each other, and the dopant's self-consistent potential mixes them. The scattering potential is the root-mean-square matrix element between those that first become nearly level, about 1.74 eV from the edge and 0.87 Å⁻¹ apart, times the cell's volume. Where a second band is nearly level at the same wavevector, the mean includes the element with it too, which may be zero by symmetry. In the Born approximation the rate of scattering between them goes as its square. It isn't a mobility, and says nothing of scattering between other states. It's left out where the dopant mixes them strongly with further levels. Levels are from the doped cell's valence edge, and their ranges are over the k-points that were run. The dopant's own are the states with over a quarter of their weight on it, within the energies that were looked at.", "known_error": "Which of a dopant's carriers are bound, and its own levels, weren't checked against measurements, and one dopant in a cell can't be a mixture of charge states. Mo on 6.25% of In₂O₃'s In sites has no free electrons here in HSE06, though measured Mo-doped films have 2 to 5×10²⁰ cm⁻³. In our tests on F in ZnO and Al in Si, a cutoff of 620 eV with finer grids moved the meta-GGAs' change of gap, Fermi level and mass by at most 1%. For Al in 54 atoms of Si, a finer k-mesh moved HSE06's by 3%, 1% and under 1%. The array's shape matters. For 147 dopants in two shapes of cell, scaled to one concentration, r²SCAN's change of gap differed by a median of 0.012 eV (28% of it), and for one in ten by over 0.04 eV, or more than its own size. ", "HSE06, a screened hybrid": {"k_mesh": "3×3×3, through Γ", "spin": "It was started with a moment, and the array's moments are all parallel. An edge's level is the two spins' mean.", "outcome": "It gives no free carriers.", "moment_bohr_magnetons": {"cell": 2.0, "in_the_dopant's_sphere": 1.86, "in_its_neighbours'": -0.03}, "undoped_gap_eV": 4.151, "gap_change_eV": 0.248, "conduction_edge": {"shift_eV": 0.229, "weight_kept_percent": 96, "on_the_dopant_percent": 1.6, "minority_spin_over_majority_eV": 0.02}, "valence_edge": {"shift_eV": -0.019, "weight_kept_percent": 98, "on_the_dopant_percent": 0.3, "minority_spin_over_majority_eV": 0.007}, "gap_between_the_cell's_filled_and_empty_bands_at_the_k_points_run_eV": 2.664, "scattering_potential_for_electrons_eV_ang3": 23.0, "impurity_bands_in_the_gap": [{"spin": "majority", "mean_eV": 1.41, "range_eV": [1.33, 1.47], "filled_percent": 100, "on_the_dopant_percent": 83, "on_its_neighbours_percent": 10, "can_hold_electrons": 1}, {"spin": "majority", "mean_eV": 1.68, "range_eV": [1.63, 1.73], "filled_percent": 100, "on_the_dopant_percent": 80, "on_its_neighbours_percent": 13, "can_hold_electrons": 1}], "dopant's_own_levels": [{"shell": "d", "lies": "in the gap", "spin": "majority", "mean_eV": 1.54, "range_eV": [1.33, 1.73], "filled_percent": 100, "on_the_dopant_percent": 81}, {"shell": "d", "lies": "in the conduction band", "spin": "majority", "mean_eV": 5.18, "range_eV": [5.12, 5.31], "filled_percent": 0, "on_the_dopant_percent": 84}, {"shell": "d", "lies": "in the conduction band", "spin": "minority", "mean_eV": 6.26, "range_eV": [5.98, 6.39], "filled_percent": 0, "on_the_dopant_percent": 77}, {"shell": "d", "lies": "in the conduction band", "spin": "majority", "mean_eV": 7.22, "range_eV": [6.61, 7.67], "filled_percent": 0, "on_the_dopant_percent": 58}, {"shell": "d", "lies": "in the conduction band", "spin": "minority", "mean_eV": 7.3, "range_eV": [6.76, 8.09], "filled_percent": 0, "on_the_dopant_percent": 65}], "energies_looked_at_eV": [-1.1, 7.9], "notes": ["The cell's own gap is narrower than that between these edges, since other states lie between them."]}, "r²SCAN, a meta-GGA": {"k_mesh": "6×6×6, shifted off Γ", "spin": "It was started with a moment, and the array's moments are all parallel. An edge's level is the two spins' mean.", "outcome": "It gives no free carriers.", "moment_bohr_magnetons": {"cell": 2.0, "in_the_dopant's_sphere": 1.85, "in_its_neighbours'": -0.03}, "undoped_gap_eV": 2.965, "gap_change_eV": 0.258, "conduction_edge": {"shift_eV": 0.228, "weight_kept_percent": 92, "on_the_dopant_percent": 3.1, "minority_spin_over_majority_eV": 0.03}, "valence_edge": {"shift_eV": -0.029, "weight_kept_percent": 98, "on_the_dopant_percent": 0.3, "minority_spin_over_majority_eV": 0.006}, "gap_between_the_cell's_filled_and_empty_bands_at_the_k_points_run_eV": 0.839, "conduction_band_at_the_level_that_one_electron_for_each_dopant_would_reach": {"slope_over_the_undoped_band's": 0.82, "with_only_the_seven_nearest_put_down_to_the_array": 0.81, "with_the_array's_own_slowing": 0.79, "weight_kept_percent": 80, "on_the_dopant_percent": 12.0, "mostly_in_its_shell": "d", "on_the_replaced_atom_when_undoped_percent": 4.0}, "scattering_potential_for_electrons_eV_ang3": 26.0, "impurity_bands_in_the_gap": [{"spin": "majority", "mean_eV": 2.04, "range_eV": [1.97, 2.1], "filled_percent": 100, "on_the_dopant_percent": 87, "on_its_neighbours_percent": 7, "can_hold_electrons": 1}, {"spin": "majority", "mean_eV": 2.31, "range_eV": [2.26, 2.37], "filled_percent": 100, "on_the_dopant_percent": 84, "on_its_neighbours_percent": 9, "can_hold_electrons": 1}], "dopant's_own_levels": [{"shell": "d", "lies": "in the gap", "spin": "majority", "mean_eV": 2.17, "range_eV": [1.98, 2.37], "filled_percent": 100, "on_the_dopant_percent": 86}, {"shell": "d", "lies": "in the conduction band", "spin": "majority", "mean_eV": 3.47, "range_eV": [3.41, 3.54], "filled_percent": 0, "on_the_dopant_percent": 86}, {"shell": "d", "lies": "in the conduction band", "spin": "minority", "mean_eV": 4.66, "range_eV": [4.52, 4.88], "filled_percent": 0, "on_the_dopant_percent": 83}, {"shell": "d", "lies": "in the conduction band", "spin": "majority", "mean_eV": 5.73, "range_eV": [5.05, 6.52], "filled_percent": 0, "on_the_dopant_percent": 60}, {"shell": "d", "lies": "in the conduction band", "spin": "minority", "mean_eV": 6.06, "range_eV": [5.34, 7.74], "filled_percent": 0, "on_the_dopant_percent": 60}], "energies_looked_at_eV": [-1.1, 6.7], "notes": ["The cell's own gap is narrower than that between these edges, since other states lie between them."]}, "TASK, a meta-GGA made for band gaps": {"k_mesh": "6×6×6, shifted off Γ", "spin": "It was started with a moment, and the array's moments are all parallel. An edge's level is the two spins' mean.", "outcome": "It gives no free carriers.", "moment_bohr_magnetons": {"cell": 2.0, "in_the_dopant's_sphere": 1.98, "in_its_neighbours'": -0.16}, "undoped_gap_eV": 4.06, "gap_change_eV": 0.261, "conduction_edge": {"shift_eV": 0.231, "weight_kept_percent": 95, "on_the_dopant_percent": 1.2, "minority_spin_over_majority_eV": 0.044}, "valence_edge": {"shift_eV": -0.03, "weight_kept_percent": 98, "on_the_dopant_percent": 0.3, "minority_spin_over_majority_eV": -0.012}, "gap_between_the_cell's_filled_and_empty_bands_at_the_k_points_run_eV": 0.722, "scattering_potential_for_electrons_eV_ang3": 28.0, "impurity_bands_in_the_gap": [{"spin": "majority", "mean_eV": 2.37, "range_eV": [2.29, 2.43], "filled_percent": 100, "on_the_dopant_percent": 88, "on_its_neighbours_percent": 7, "can_hold_electrons": 1}, {"spin": "majority", "mean_eV": 2.68, "range_eV": [2.63, 2.73], "filled_percent": 100, "on_the_dopant_percent": 86, "on_its_neighbours_percent": 9, "can_hold_electrons": 1}, {"spin": "majority", "mean_eV": 3.5, "range_eV": [3.45, 3.52], "filled_percent": 0, "on_the_dopant_percent": 89, "on_its_neighbours_percent": 8, "can_hold_electrons": 1}], "dopant's_own_levels": [{"shell": "d", "lies": "in the gap", "spin": "majority", "mean_eV": 2.52, "range_eV": [2.3, 2.73], "filled_percent": 100, "on_the_dopant_percent": 87}, {"shell": "d", "lies": "in the gap", "spin": "majority", "mean_eV": 3.5, "range_eV": [3.45, 3.52], "filled_percent": 0, "on_the_dopant_percent": 89}, {"shell": "d", "lies": "in the conduction band", "spin": "minority", "mean_eV": 5.56, "range_eV": [5.32, 5.68], "filled_percent": 0, "on_the_dopant_percent": 86}, {"shell": "d", "lies": "in the conduction band", "spin": "majority", "mean_eV": 5.74, "range_eV": [5.36, 5.98], "filled_percent": 0, "on_the_dopant_percent": 71}, {"shell": "d", "lies": "in the conduction band", "spin": "minority", "mean_eV": 6.85, "range_eV": [6.13, 8.61], "filled_percent": 0, "on_the_dopant_percent": 65}], "energies_looked_at_eV": [-1.1, 7.8], "notes": ["The cell's own gap is narrower than that between these edges, since other states lie between them."]}, "LAK, a meta-GGA made for gaps and bonding": {"k_mesh": "6×6×6, shifted off Γ", "spin": "It was started with a moment, and the array's moments are all parallel. An edge's level is the two spins' mean.", "outcome": "It gives no free carriers.", "moment_bohr_magnetons": {"cell": 2.0, "in_the_dopant's_sphere": 1.85, "in_its_neighbours'": -0.02}, "undoped_gap_eV": 3.246, "gap_change_eV": 0.25, "conduction_edge": {"shift_eV": 0.223, "weight_kept_percent": 88, "on_the_dopant_percent": 5.7, "split_in_the_majority_spin_between": [{"shift_eV": 0.206, "weight_percent": 88}, {"shift_eV": 0.391, "weight_percent": 8}], "minority_spin_over_majority_eV": 0.034}, "valence_edge": {"shift_eV": -0.027, "weight_kept_percent": 98, "on_the_dopant_percent": 0.3, "minority_spin_over_majority_eV": 0.006}, "gap_between_the_cell's_filled_and_empty_bands_at_the_k_points_run_eV": 1.164, "conduction_band_at_the_level_that_one_electron_for_each_dopant_would_reach": {"slope_over_the_undoped_band's": 0.81, "with_only_the_seven_nearest_put_down_to_the_array": 0.8, "with_the_array's_own_slowing": 0.78, "weight_kept_percent": 79, "on_the_dopant_percent": 14.0, "mostly_in_its_shell": "d", "on_the_replaced_atom_when_undoped_percent": 4.0}, "scattering_potential_for_electrons_eV_ang3": 26.0, "impurity_bands_in_the_gap": [{"spin": "majority", "mean_eV": 1.98, "range_eV": [1.91, 2.03], "filled_percent": 100, "on_the_dopant_percent": 87, "on_its_neighbours_percent": 7, "can_hold_electrons": 1}, {"spin": "majority", "mean_eV": 2.26, "range_eV": [2.22, 2.32], "filled_percent": 100, "on_the_dopant_percent": 85, "on_its_neighbours_percent": 10, "can_hold_electrons": 1}], "dopant's_own_levels": [{"shell": "d", "lies": "in the gap", "spin": "majority", "mean_eV": 2.12, "range_eV": [1.92, 2.32], "filled_percent": 100, "on_the_dopant_percent": 86}, {"shell": "d", "lies": "in the conduction band", "spin": "majority", "mean_eV": 3.63, "range_eV": [3.57, 3.72], "filled_percent": 0, "on_the_dopant_percent": 88}, {"shell": "d", "lies": "in the conduction band", "spin": "majority", "mean_eV": 5.93, "range_eV": [5.16, 6.78], "filled_percent": 0, "on_the_dopant_percent": 62}, {"shell": "d", "lies": "in the conduction band", "spin": "minority", "mean_eV": 6.01, "range_eV": [4.8, 8.08], "filled_percent": 0, "on_the_dopant_percent": 66}], "energies_looked_at_eV": [-1.1, 7.0], "notes": ["The cell's own gap is narrower than that between these edges, since other states lie between them."]}, "agreement": "The methods agree on the number of free carriers. At the undoped lattice the gap widens in HSE06, r²SCAN, TASK and LAK."}, "run_times": ["PBEsol relaxation of a doped cell in VASP, 24 runs (30 to 60 atoms): 110 to 1,999 s each on 8 vCPUs (AMD EPYC, Intel Xeon).", "r²SCAN relaxation of a doped cell in VASP, 9 runs (30 to 60 atoms): 557 to 4,368 s each on 32 vCPUs (AMD EPYC, Intel Xeon).", "r²SCAN stress of the doped cell in VASP (30 atoms): 1,376 s on 32 vCPUs (AMD EPYC).", "r²SCAN stress of the undoped cell in VASP (30 atoms): 1,010 s on 16 vCPUs (AMD EPYC).", "r²SCAN bands of the doped cell in VASP (30 atoms): 2,504 s on 32 vCPUs (AMD EPYC).", "r²SCAN bands of the undoped cell in VASP (30 atoms): 907 s on 16 vCPUs (AMD EPYC).", "TASK bands of the doped cell in VASP (30 atoms): 1,460 s on 32 vCPUs (AMD EPYC).", "TASK bands of the undoped cell in VASP (30 atoms): 1,101 s on 16 vCPUs (AMD EPYC).", "LAK bands of the doped cell in VASP (30 atoms): 808 s on 32 vCPUs (AMD EPYC).", "LAK bands of the undoped cell in VASP (30 atoms): 1,104 s on 16 vCPUs (AMD EPYC).", "HSE06 bands of the doped cell in VASP (30 atoms): 8,768 s on 32 vCPUs (AMD EPYC).", "HSE06 bands of the undoped cell in VASP (30 atoms): 2,550 s on 32 vCPUs (AMD EPYC)."]}